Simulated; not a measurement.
{"property": "energy of a planar fault in a random alloy", "host": "Cu", "host_structure": "fcc", "alloy": "Cu(1−x)Au(x) at x = 0.75", "fault": "intrinsic stacking fault on (1 1 1)", "series": ["The intrinsic stacking fault on (1 1 1) in fcc Cu(1−x)Au(x)"], "definition": "The energy is the excess over the same cell before it slips, for each unit of area. It's the mean over six planes, each slipped in turn, with no atoms changing places, and so with no segregation. The alloy is taken as random, in the host's structure, and needn't be stable so.", "method": "r²SCAN, with plane waves and PAW, in a leaning periodic cell of 72 atoms with no vacuum, and one fault in its 14 Å. The cell is a special quasirandom one of our own making, with as many guests in each plane, annealed so that their pairs, and the changes in those on slipping, are near a random alloy's. Its volume and atoms were relaxed. After each slip the atoms and the cell's height relaxed again. The plane waves faded out smoothly about a cutoff of 450 eV, with Gaussian smearing of 0.2 eV, and energies are taken to zero width. It was relaxed on 3×3×2 k-points, and its energy is on 6×6×4. The DFT code's search for lower electronic states ran on each final structure, on the coarser mesh, and included magnetic ones. PBEsol and RPBE repeated every slip as single points on r²SCAN's structures, at 360 and 360 eV. The structures were scaled by 0.997 for PBEsol and 1.027 for RPBE, which brings the pure host to that functional's own volume. There is no spin–orbit coupling, and no vibration or temperature. r²SCAN took 3 such cells, from different seeds, and the energy is their mean. The other methods took the first alone, and add r²SCAN's change from that to the mean. The details below are the first's.", "known_errors": "The changes from the pure host missed their check against six measured alloys, of Cu, Ag, Ni and Ge. All fell, as measured, but five fell too far, and the median error was 91% (19 mJ/m²). In Cu that can take the energy below zero, where the measured ones stay positive. The one semiconductor was GeSi, whose measured change is within its own error. Real alloys needn't be random. Denser k-meshes moved three metallic alloys' energies by about 2 mJ/m² or less, which is up to a third of a small one. Six pure metals in this short cell were within 3 mJ/m² of their own records, which is 16% for Ag. Dilute cells from different seeds can be alike, and then understate the error. ", "fault_energy_mJ_per_m2": {"r2SCAN": 39.2, "PBEsol": 47.9, "RPBE": 38.8}, "agreement": "The methods agree on the sign. They span 9.1, or 22% of their mean size.", "by_cell_r2SCAN_mJ_per_m2": [41.4, 43.7, 32.3], "by_slip_mJ_per_m2": {"r2SCAN": [59.5, 40.1, 53.0, 24.4, 44.7, 26.8], "PBEsol": [65.5, 50.6, 64.6, 35.9, 47.7, 36.7], "RPBE": [53.8, 39.4, 51.3, 28.9, 40.7, 32.1]}, "standard_deviation_of_single_slips_r2SCAN_mJ_per_m2": 14.0, "at_the_fault_r2SCAN": {"on_the_coarser_mesh_mJ_per_m2": 67.7, "expansion_along_the_normal_ang": 0.04, "bonds_across_a_plane": {"Au–Au": {"count": 20.3, "mean_ang": 2.897}, "Au–Cu": {"count": 13.3, "mean_ang": 2.815}, "Cu–Cu": {"count": 2.3, "mean_ang": 2.808}}}, "before_the_slip_r2SCAN": {"a_ang": 4.016, "a_over_the_host's": 1.123, "bonds_in_the_cell": {"Au–Au": {"count": 242.0, "mean_ang": 2.883}, "Au–Cu": {"count": 164.0, "mean_ang": 2.785}, "Cu–Cu": {"count": 26.0, "mean_ang": 2.82}}, "mean_bader_charges_e": {"Au": -0.12, "Cu": 0.37}, "cell_ang": [[8.518, -4.918, 0.0], [0.0, 9.836, 0.0], [0.0, 0.0, 13.91]], "atoms_ang": ["Au 1.395 0.781 1.070", "Cu 2.850 3.298 1.149", "Au 4.185 0.747 1.138", "Au 5.604 3.290 1.140", "Au 7.145 0.850 1.196", "Au 0.016 8.251 1.055", "Au 1.491 5.864 1.219", "Cu 2.823 -1.622 1.145", "Au 4.269 5.800 1.245", "Au 5.747 -1.720 1.221", "Cu 7.107 -4.113 1.154", "Au 0.125 3.297 1.159", "Au 2.770 1.668 3.411", "Au 4.192 4.185 3.484", "Au 5.656 1.609 3.508", "Au 7.088 4.113 3.409", "Cu 0.001 6.573 3.492", "Au 1.455 -0.987 3.397", "Cu 2.894 6.539 3.495", "Au 4.280 -1.030 3.508", "Cu 5.674 -3.301 3.479", "Au 7.103 -0.766 3.542", "Au -0.110 1.643 3.446", "Au 1.432 4.260 3.532", "Au 0.035 -0.004 5.786", "Au 1.409 2.516 5.834", "Au 2.940 -0.062 5.752", "Au 4.220 2.498 5.811", "Cu 5.685 0.017 5.812", "Au 7.096 2.413 5.771", "Au -0.009 4.973 5.890", "Au 1.589 7.223 5.713", "Cu 2.847 4.900 5.814", "Cu 4.253 -2.484 5.762", "Au 5.614 5.021 5.718", "Au 6.905 -2.334 5.833", "Au 1.515 0.802 8.184", "Au 2.825 3.330 8.311", "Au 4.422 0.725 8.048", "Au 5.682 3.307 8.116", "Cu 7.088 0.820 8.070", "Au 0.044 8.100 8.073", "Cu 1.456 5.728 8.069", "Au 2.892 -1.688 8.095", "Au 4.201 5.757 8.003", "Cu 5.673 -1.629 8.098", "Au 7.104 -4.006 8.095", "Au 0.002 3.438 8.189", "Cu 2.845 1.660 10.457", "Cu 4.222 4.071 10.476", "Au 5.615 1.699 10.388", "Au 7.095 4.146 10.426", "Au 0.026 6.429 10.288", "Au 1.405 -0.832 10.665", "Au 2.778 6.403 10.393", "Au 4.155 -0.760 10.471", "Au 5.584 -3.280 10.411", "Au 7.005 -0.822 10.368", "Au 0.072 1.678 10.440", "Cu 1.465 4.042 10.481", "Cu 0.003 0.012 12.769", "Au 1.487 2.377 12.693", "Cu 2.774 -0.027 12.803", "Au 4.225 2.430 12.701", "Au 5.664 -0.017 12.770", "Au 7.210 2.490 12.683", "Au 0.061 4.932 12.685", "Cu 1.419 7.401 12.805", "Au 2.843 4.896 12.753", "Au 4.068 -2.373 12.827", "Au 5.709 4.934 12.773", "Au 7.139 -2.536 12.806"]}, "run_times": ["r²SCAN relaxation of the perfect crystal, in the DFT code (1 atoms): 12 s on 8 vCPUs (AMD EPYC).", "r²SCAN relaxation and single point of the perfect alloy, in the DFT code, 3 runs (72 atoms): 663 to 753 s each on 16 vCPUs (AMD EPYC).", "r²SCAN relaxation and single point of the alloy, slipped on one plane, in the DFT code, 18 runs (72 atoms): 546 to 961 s each on 16 vCPUs (AMD EPYC).", "PBEsol search for the perfect crystal's volume, in the DFT code (1 atoms): 4 s on 8 vCPUs (AMD EPYC).", "PBEsol single points on r²SCAN's structures, in the DFT code, 7 runs (72 atoms): 193 to 223 s each on 16 vCPUs (AMD EPYC).", "RPBE search for the perfect crystal's volume, in the DFT code (1 atoms): 6 s on 8 vCPUs (AMD EPYC).", "RPBE single points on r²SCAN's structures, in the DFT code, 7 runs (72 atoms): 212 to 275 s each on 16 vCPUs (AMD EPYC)."]}